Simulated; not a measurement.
{"formula": "KGeI2Cl", "space_group": "P2_1/m", "property": "relaxed structure and formation energy", "method": {"name": "r²SCAN+rVV10", "program": "dft"}, "notes": ["The values with spin–orbit coupling rest on a further run, with no atom moved. All the others leave it out.", "The hull is built from a list of measured and predicted phases of these elements, in the same method. Most of those were relaxed by a learned potential and then loosely by DFT, which in a few left the potential's cell as it was.", "The formation energy is relative to bcc K, diamond Ge, solid I₂ and Cl₂ molecules.", "Our list of phases has no other structure of this formula, so none was compared.", "The gap of a halide in r²SCAN+rVV10 is typically 25 to 35% too narrow, by our tests."], "structure": {"cell": {"a": 5.657, "b": 8.443, "c": 8.347, "beta": 108.89}, "sites": [["K", "2e", 0.1826, 0.25, 0.3433], ["Ge", "2e", 0.5026, 0.25, 0.9535], ["I", "4f", 0.3472, 0.4974, 0.7128], ["Cl", "2e", 0.9087, 0.25, 0.9544]], "relaxed_in": "r²SCAN+rVV10", "before_relaxation": {"source": "a calculated one, made by putting other elements into a structure from the Materials Project or the Crystallography Open Database and relaxing it with the learned potential PET-OMat", "space_group": "P2_1/m", "cell": {"a": 6.091, "b": 8.58, "c": 8.505, "beta": 110.6}, "sites": [["K", "2e", 0.1785, 0.25, 0.3456], ["Ge", "2e", 0.5074, 0.25, 0.955], ["I", "4f", 0.3571, 0.502, 0.7156], ["Cl", "2e", 0.889, 0.25, 0.9597]]}}, "values": {"formation_energy_eV_per_atom": -1.048, "energy_above_hull_meV_per_atom": 51, "cohesive_energy_eV_per_atom": 2.89, "band_gap_eV": 2.98, "gap_is_direct": false, "least_direct_gap_eV": 3.12, "density_g_per_cm3": 3.53, "volume_Å3_per_atom": 37.72, "magnetic_order": "none", "formation_energy_with_spin_orbit_eV_per_atom": -1.039, "band_gap_with_spin_orbit_eV": 2.92, "least_direct_gap_with_spin_orbit_eV": 3.02, "dimensions_of_bonding": 3, "is_polar": false, "nearest_neighbours_Å": {"Ge–Cl": 2.29, "Ge–I": 2.83, "K–Cl": 3.11}, "neighbours": {"K": "1 Cl at 3.11 Å and 6 I (2 at 3.56, 2 at 3.58 and 2 at 3.59 Å)", "Ge": "1 Cl at 2.29 Å and 4 I (2 at 2.83 and 2 at 3.39 Å) [1 more Cl at 3.36 Å]", "I": "2 Ge at 2.83 and 3.39 Å and 3 K (1 at 3.56, 1 at 3.58 and 1 at 3.59 Å)", "Cl": "1 Ge at 2.29 Å and 1 K at 3.11 Å"}, "lowest_mixture_of_other_formulas": [{"formula": "GeI2", "space_group": "R-3m", "share_of_atoms": 0.6, "formation_energy_eV_per_atom": -0.307, "structure_is_from": "the Materials Project"}, {"formula": "KCl", "space_group": "Fm-3m", "share_of_atoms": 0.4, "formation_energy_eV_per_atom": -2.288, "structure_is_from": "the Materials Project"}], "energy_above_that_mixture_meV_per_atom": 51}, "notes_on_the_results": {"notes": ["DFT reaches this structure both by itself and after a learned potential has taken the relaxation's first steps. No distortion of lower symmetry was looked for, except any that an order of spins or orbitals brings, so the crystal may be unstable against one.", "Through its 4 I and 1 Cl, Ge shares edges with 2 Ge. That count leaves out K.", "No moments survive from a start with parallel spins.", "The band gap is indirect, from a point near k = (0.51, 0.29, −0.07) to the zone-boundary point k = (0.5, 0, 0). At their nearest, the two edges' k-points lie 0.22 Å⁻¹ apart. The least direct gap lies at the zone-boundary point k = (0.5, 0, 0). Here k is in the reciprocal axes of the conventional cell."], "on_the_method": {"known_error": "On compounds with a large volume per atom in our tests, it missed measured formation enthalpies by 0.06 eV per atom and volumes by 1.7% on average. Its competing phases and elements may have used any of our builds. Put on one zero, their energies agreed within 0.13 meV per atom in nine of ten, but about one magnetic run in fifty ended in another state."}}, "run_times": {"relaxation_and_ground_state": ["The learned potential PET-MAD, first guess at the structure, which DFT may not use (10 atoms): 15 s on 4 vCPUs (AMD EPYC).", "r²SCAN+rVV10 single point, 3 runs (10 atoms): from 12 s (20 k-points) to 26 s (24 k-points, spin-polarised) on 4 vCPUs (Intel Xeon), summing to 57 s.", "r²SCAN+rVV10 relaxation, 3 runs (10 atoms): from 10 s (24 k-points, 9 steps) to 11 s (120 k-points, 2 steps) on 16 vCPUs (Intel Xeon), summing to 31 s.", "r²SCAN+rVV10 relaxation (10 atoms, 20 k-points, 2 steps): 20 s on 4 vCPUs (Intel Xeon).", "r²SCAN+rVV10 single point with band energies (10 atoms, 24 k-points, bands at 70 k-points): 13 s on 16 vCPUs (Intel Xeon).", "r²SCAN+rVV10 single point with band energies, 2 runs (10 atoms, 24 k-points): 17 s (bands at 20 k-points) and 30 s (bands at 31 k-points) on 4 vCPUs (Intel Xeon).", "r²SCAN+rVV10+SOC single point with band energies (10 atoms, 20 k-points, bands at 16 k-points): 13 s on 16 vCPUs (Intel Xeon).", "Together these used 24 vCPU-minutes."]}}